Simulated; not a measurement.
{"material": "amorphous Sn₅₇In₂₀Ga₁₄Al₉ oxide", "nominal_atomic_percent": {"Al": 3.23, "Ga": 5.03, "In": 7.18, "O": 64.09, "Sn": 20.47}, "how_its_cells_were_made": "The learned potential PET-MAD-S 1.6 cooled 6 melts of about 103 atoms (starting temperature 3200 to 3900 K) at 70 to 86 K/ps, with its pressure corrected to DFT's, to 45% of their starting temperature, and then to 300 K in a few ps. VASP, in r²SCAN+rVV10 without spin, then relaxed each glass's atoms and volume at 0 K. Springs kept the hot anions from pairing. So fast a quench leaves more disorder than a real glass has, and the composition may really crystallise or unmix.", "cell": "Number 2 of 6. One cell's values scatter about the glass's.", "atoms_in_the_cell": {"Al": 4, "Ga": 5, "In": 7, "O": 66, "Sn": 21}, "structure": {"method": "A learned potential's quench, last relaxed in r²SCAN+rVV10 by our DFT code.", "cubic_cell_side_angstrom": 10.936, "positions_angstrom": {"Al": [[8.61, 9.61, 0.17], [10.13, 6.29, 6.99], [5.92, 7.14, 4.53], [4.41, 1.74, 6.3]], "Ga": [[7.93, 8.76, 6.97], [10.6, 8.62, 5.37], [4.85, 9.48, 6.2], [8.0, 4.59, 0.96], [3.85, 8.22, 2.89]], "In": [[10.61, 0.51, 4.4], [4.49, 4.31, 4.19], [0.42, 0.4, 10.26], [2.05, 3.72, 0.0], [6.86, 4.23, 6.84], [2.07, 0.41, 2.11], [3.97, 0.84, 9.78]], "O": [[9.62, 2.14, 3.05], [5.55, 10.0, 7.86], [8.37, 1.78, 8.58], [4.7, 0.24, 5.33], [3.62, 3.18, 5.72], [0.34, 4.82, 10.36], [5.93, 5.46, 5.2], [3.42, 5.39, 10.63], [6.01, 2.2, 6.86], [0.5, 7.0, 1.35], [5.76, 9.2, 2.99], [0.01, 10.58, 8.26], [7.1, 7.77, 8.34], [10.02, 8.64, 10.76], [9.34, 0.3, 0.06], [6.67, 8.74, 5.57], [3.08, 5.77, 6.74], [3.93, 2.7, 10.68], [6.09, 7.07, 10.73], [8.25, 10.54, 7.25], [1.44, 9.7, 0.7], [3.02, 9.19, 6.81], [6.98, 1.93, 1.41], [1.44, 1.73, 0.54], [1.43, 1.68, 3.72], [4.06, 4.35, 2.16], [7.63, 4.32, 2.7], [4.4, 9.84, 10.59], [2.47, 7.09, 3.83], [9.25, 9.77, 4.69], [9.55, 8.03, 6.77], [3.52, 7.68, 1.12], [7.11, 0.36, 3.7], [10.1, 5.05, 3.49], [7.22, 9.86, 10.18], [3.28, 9.95, 3.23], [0.64, 7.03, 6.04], [9.66, 6.27, 8.75], [0.81, 10.08, 5.64], [2.27, 10.54, 9.32], [3.58, 1.02, 7.65], [0.13, 10.61, 2.59], [4.03, 7.68, 8.99], [8.95, 3.33, 10.92], [1.29, 4.42, 2.04], [5.04, 6.67, 2.98], [9.51, 1.69, 5.68], [8.63, 6.08, 0.11], [10.82, 2.23, 9.04], [5.68, 5.29, 8.32], [10.75, 7.83, 3.64], [4.18, 1.03, 1.79], [1.43, 7.44, 9.48], [8.0, 4.31, 8.63], [10.9, 4.57, 7.29], [8.59, 5.7, 6.24], [5.54, 2.51, 3.51], [7.6, 7.16, 3.81], [6.1, 1.34, 9.72], [8.65, 9.16, 1.89], [7.78, 3.5, 5.08], [1.14, 1.75, 6.7], [6.15, 4.5, 0.49], [2.58, 3.95, 8.52], [4.43, 7.95, 5.17], [1.37, 4.41, 4.75]], "Sn": [[7.94, 1.64, 10.6], [2.56, 7.45, 5.86], [7.69, 9.27, 3.65], [7.36, 6.07, 9.39], [6.78, 0.7, 7.93], [8.3, 5.34, 4.33], [10.76, 8.85, 1.85], [5.06, 0.15, 3.34], [1.77, 3.75, 6.67], [0.34, 3.27, 3.37], [2.7, 8.66, 10.38], [4.78, 6.03, 1.04], [10.73, 6.77, 10.38], [1.85, 10.82, 7.29], [5.12, 2.82, 1.34], [9.97, 4.03, 9.09], [9.98, 1.17, 7.46], [7.65, 2.32, 3.48], [3.72, 5.64, 8.66], [0.86, 6.12, 3.16], [5.72, 8.74, 9.56]]}}, "density": {"method": "The volume that VASP's r²SCAN+rVV10 gave after the learned potential's quench.", "known_error": "It was 4% from the measured density (root mean square) in 45 oxide glasses and dense films.", "g_per_cm3": 6.11}, "thermal_conductivity": {"method": "Calculated by the harmonic theory of Allen and Feldman, in r²SCAN+rVV10 without spin, by our plane-wave PAW DFT code. That relaxed the cell's atoms again at its volume, to 0.003 eV/Å, and found its force constants by perturbation theory, at 500 eV and Γ. They were interpolated to 4×4×4 wavevectors, with the long-ranged forces of the Born charges. A mode's diffusivity sums its couplings to the others by the heat flux, and we gave that sum's delta function a Gaussian's standard deviation of 1.1 meV, which is four spacings of the lower half of the modes. The modes have Bose–Einstein statistics, and the structure is frozen at every temperature. Anharmonicity, the long free paths of sound waves, any electrons' heat and a film's interfaces are left out.", "known_error": "It usually reads low, and it failed its check on films. For about 55 bulk oxide glasses at room temperature, it gave a median 0.8 of the measured value, and 0.65 to 1.1 for eight in ten. About a quarter of those were measured as diffusivities, which we multiplied by our own heat capacities. For 19 oxide and nitride films the median was 0.8 too, but that range was 0.5 to 1.6, and it predicted the changes between one laboratory's films no better than assuming none. In–Zn and In–Ga–Zn oxides read 0.45 to 0.75, and no oxide of Hf or Zr could be checked. Other temperatures are nearly unchecked, and the cold values can be much lower still, as Si₃N₄'s was at 100 K.", "at_300_k_w_per_m_k": 0.786, "along_x_y_and_z_at_300_k_w_per_m_k": [0.82, 0.804, 0.735], "by_temperature_w_per_m_k": {"100 K": 0.423, "150 K": 0.564, "200 K": 0.664, "250 K": 0.736, "300 K": 0.786, "400 K": 0.849, "500 K": 0.884, "600 K": 0.905}}, "dielectric_response": {"method": "Perturbation theory in r²SCAN+rVV10 by our DFT code, on a shifted 2×2×2 mesh, with the ions' part from the harmonic modes at Γ. One soft mode can dominate that part in a cell.", "known_error": "These weren't themselves checked against measurements. In 356 oxide cells both constants were a median 2% above those of a method in VASP, whose static constant erred by about 25% against measured oxides. That one was 1.6 to 1.8 times too high for five of nine films with much La or Zr, and only 0.4 to 0.6 of the four highest measured constants, those of Nb₂O₅, SrTa₂O₆, LaLuO₃ and a bismuth borate.", "electronic_dielectric_constant": 4.02, "static_dielectric_constant": 13.1, "mean_born_charges_e": {"Al": 2.88, "Ga": 3.03, "In": 3.39, "O": -2.04, "Sn": 4.01}}, "run_times": ["r²SCAN+rVV10 relaxation, perturbation theory with a field and Allen–Feldman sums in our DFT code (103 atoms): 621 s on 16 vCPUs (AMD EPYC)."]}